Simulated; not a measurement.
{"formula": "Cs3RuO3", "space_group": "Cmcm", "property": "effective masses", "method": {"name": "r²SCAN+rVV10 without spin–orbit coupling or phonons, as the bare bands' conductivity masses, averaged over each edge's carriers at 300 K", "program": "The DFT code and BoltzTraP2 26.3.1"}, "notes": ["A carrier's mass is the harmonic mean over directions.", "The distance to the next band is the least at one k-point, among the states within 0.1 eV of the edge.", "The masses are averaged over magnetic domains.", "The moments are held in their order, which a real crystal may have lost at 300 K. Another order, even of nearly the same energy, can halve or double a heavy mass.", "Values are capped at 50 mₑ. A heavier mass is only rough, and the interpolation's noise can make it far too light.", "The remaining notes are on the crystal's structure and ground state.", "Without a U, the gap in r²SCAN+rVV10 of a compound with moments on an open d shell can be several times too narrow.", "r²SCAN+rVV10 can choose the wrong magnetic order, or give one to a crystal that really has none."], "caution": "Some of these results are doubtful; see the notes after them.", "structure": {"cell": {"a": 9.69, "b": 11.914, "c": 6.077}, "sites": [["Cs", "4c", 0, 0.1097, 0.25], ["Cs", "8g", 0.1984, 0.3882, 0.25], ["Ru", "4c", 0, 0.7047, 0.25], ["O", "4c", 0, 0.8617, 0.25], ["O", "8g", 0.1708, 0.6443, 0.25]], "relaxed_in": "r²SCAN+rVV10", "starting_structure": "a calculated one from the Alexandria database"}, "values": {"electron_mass_mₑ": 11, "electron_masses_by_direction_mₑ": {"along a": 6.7, "along c": 15, "along b": 20}, "electron_density_of_states_mass_mₑ": 9.1, "effective_density_of_conduction_states_at_300_K_per_cm3": 6.9e+20, "distance_to_the_next_conduction_band_of_its_spin_eV": 0.0, "hole_mass_mₑ": 27, "hole_masses_by_direction_mₑ": {"along b": 20, "along c": 23, "along a": "over 50"}, "hole_density_of_states_mass_mₑ": 10, "effective_density_of_valence_states_at_300_K_per_cm3": 8.5e+20, "distance_to_the_next_valence_band_of_its_spin_eV": 0.0}, "ground_state": {"method": "r²SCAN+rVV10", "program": "dft", "energy_above_hull_meV_per_atom": 0, "magnetic_order": "antiferromagnetic"}, "notes_on_the_results": {"notes": ["Holes: 20.4 mₑ along b, 22.8 along c and 51 along a, with a harmonic mean of 26.7. Their density-of-states mass, with all bands and valleys, is 10.5 mₑ. At the edge's own wavevector, the next band of its spin lies 0.11 eV lower. Among the states within 0.1 eV of the edge, that vertical distance falls to zero.", "The gap of these bands, 0.96 eV, is well under HSE06's, 2.35, so their edges may be other states than the real ones, or have other shapes.", "The magnetic cell is twice as large as the crystal's primitive cell. That folds the bands, so the next band can be the same one, brought from another wavevector.", "The remaining notes are on the crystal's structure and ground state.", "The crystal's relaxation began in space group P2_1/m with 14 atoms in the primitive cell, and ended within 0.03 Å of the higher symmetry of space group Cmcm.", "An estimate puts this formula's other structure higher. It rests on a stored DFT result in the DFT code's r²SCAN, shifted by a fit to the scale of the DFT code's r²SCAN+rVV10. Only the shift depends on a structure that a learned potential relaxed.", "The ground state leaves out spin–orbit coupling, which is strong on Ru, and can change or remove the moments, and with them the order and any gap."], "on_the_method": {"known_error": "We have no test on magnets or on bands as narrow as its electrons' and holes', whose masses depend strongly on the functional, and whose real carriers often hop as small polarons."}}, "run_times": {"this_property": ["r²SCAN+rVV10 single point with band energies, 6 runs (28 atoms, 60 k-points, spin-polarised): from 19 s (bands at 1 k-point) to 2.5 min (bands at 46 k-points) on 16 vCPUs (AMD EPYC), summing to 10 min.", "BoltzTraP2, band interpolation and Boltzmann transport (28 atoms, 18 bands, 464 irreducible k-points): 7 s on 4 vCPUs (AMD EPYC).", "Together these used 2.7 vCPU-hours."]}}